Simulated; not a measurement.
{"formula": "C11H14Cl2N2Sn", "space_group": "P-1", "property": "Bader charges", "method": {"name": "r²SCAN+rVV10, with Bader's analysis of the density", "program": "our DFT code", "known_error": "In our tests on over 100 crystals, our DFT code's and VASP's mean charges of an element differed by 0.01 e in the median, and by about 0.3 e at most, in perchlorates, where our DFT code's match a calculation with all the electrons."}, "notes": ["Sites are numbered by element in the order of the structure's list, and are given only where an element's atoms differ by 0.05 e or more.", "A Bader charge is not an oxidation state: in a salt it's usually smaller, and in an alloy it also counts how the atoms share the space.", "Our own script averages the atoms' charges, and gives any maximum of the density on a bond between two like atoms of a non-metal or metalloid to those atoms.", "The values leave out spin–orbit coupling.", "The remaining notes are on the crystal's structure and ground state.", "In a crystal of molecules, the gap in r²SCAN+rVV10 was typically 35 to 45% narrower than by G₀W₀ in our tests."], "structure": {"cell": {"a": 6.989, "b": 9.461, "c": 10.536, "alpha": 73.21, "beta": 89.84, "gamma": 77.73}, "sites": [["N", "2i", 0.0821, 0.377, 0.3246], ["N", "2i", 0.1761, 0.728, 0.8033], ["H", "2i", 0.0396, 0.1142, 0.8753], ["H", "2i", 0.0319, 0.3678, 0.9258], ["H", "2i", 0.1066, 0.3646, 0.4241], ["H", "2i", 0.1707, 0.4475, 0.2759], ["H", "2i", 0.2796, 0.2612, 0.9433], ["H", "2i", 0.2452, 0.6133, 0.4687], ["H", "2i", 0.2216, 0.4249, 1.0005], ["H", "2i", 0.2652, 0.7591, 0.5396], ["H", "2i", 0.3704, 0.9425, 0.947], ["H", "2i", 0.2949, 0.8412, 0.233], ["H", "2i", 0.4465, 0.697, 0.8938], ["H", "2i", 0.4295, 0.1815, 0.3925], ["H", "2i", 0.4767, 0.6148, 0.5391], ["H", "2i", 0.4713, 0.068, 0.652], ["Sn", "2i", 0.2426, 0.51, 0.7349], ["C", "2i", 0.007, 0.1824, 0.2346], ["C", "2i", 0.0778, 1.0052, 0.8569], ["C", "2i", 0.0631, 0.04, 0.2093], ["C", "2i", 0.1425, 0.2321, 0.3012], ["C", "2i", 0.1861, 0.3738, 0.9257], ["C", "2i", 0.2594, 0.9116, 0.8955], ["C", "2i", 0.3037, 0.7731, 0.8662], ["C", "2i", 0.2534, 0.9506, 0.2513], ["C", "2i", 0.3187, 0.6396, 0.5473], ["C", "2i", 0.3269, 0.1421, 0.3413], ["C", "2i", 0.3826, 0.0013, 0.3162], ["Cl", "2i", 0.1834, 0.3011, 0.6366], ["Cl", "2i", 0.3861, 0.5661, 0.1752]], "relaxed_in": "r²SCAN+rVV10", "starting_structure": "a measured one from the Crystallography Open Database"}, "values": {"mean_charges_e": {"N": -1.32, "H": 0.12, "Sn": 1.91, "C": 0.04, "Cl": -0.72}, "charges_of_unlike_sites_e": {"N1": -1.25, "N2": -1.38, "H1": 0.1, "H2": 0.04, "H3": 0.46, "H4": 0.46, "H5": 0.03, "H6": 0.06, "H7": 0.05, "H8": 0.02, "H9": 0.06, "H10": 0.1, "H11": 0.12, "H12": 0.07, "H13": 0.05, "H14": 0.1, "C1": 0.48, "C2": -0.02, "C3": 0.0, "C4": 0.34, "C5": -0.42, "C6": 0.0, "C7": 0.59, "C8": -0.03, "C9": -0.43, "C10": -0.02, "C11": -0.03}, "mean_basin_volumes_Å3": {"N": 13.3, "H": 6.2, "Sn": 14.1, "C": 11.0, "Cl": 33.6}}, "ground_state": {"method": "r²SCAN+rVV10", "program": "our DFT code", "energy_above_hull_meV_per_atom": 163, "magnetic_order": "none"}, "notes_on_the_results": {"notes": ["The basins leave out 3% of the cell, where the density is under 0.001 electrons per bohr³.", "The remaining notes are on the crystal's structure and ground state.", "Its volume ends 6% smaller than in the measured structure from which it began. The calculation leaves out thermal and zero-point expansion."]}, "run_times": {"this_property": ["Our DFT code, r²SCAN+rVV10 single point with Bader charges (60 atoms, 60 k-points): 33 s on 16 vCPUs (Intel Xeon)."]}}